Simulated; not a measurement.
{"formula": "Sc3Mn8Al", "space_group": "P1", "property": "magnetic moments under pressure", "method": {"name": "r²SCAN, from cells of slightly less and more volume with the shape and atoms relaxed, at 0 K", "program": "dft", "known_error": "In our tests of r²SCAN on three strongly magnetic metals, the net moment's fall with pressure was within 12% of the measured one in two of them, but three times too small in YFe₂, and in 29 crystals whose d ln m/d ln V was 1 or more, another meta-GGA found no magnetic order in half, and typically differed by a factor of two in the rest."}, "notes": ["r²SCAN can give V, Cr or Mn moments that are too large, or that the real metal lacks, and may then make it far too soft. In one test, on ten metals in which a third or more of the atoms were of those elements and had at least 1 μB, three bulk moduli were 24 to 43% below the measured ones, and the rest within 18%.", "The remaining notes are on the crystal's structure and ground state.", "A non-collinear magnetic order, of which none was calculated, may be lower.", "r²SCAN can give a metal moments that are too large, or that the real one lacks, and can choose the wrong order.", "r²SCAN's large moments on Mn made several metals' volumes over 5% too large in our tests."], "structure": {"cell": {"a": 5.176, "b": 5.194, "c": 8.944, "alpha": 74.09, "beta": 73.6, "gamma": 60.49}, "sites": [["Sc", "1a", 0, 0, 0], ["Sc", "1a", 0.1202, 0.1228, 0.6215], ["Sc", "1a", 0.62, 0.6224, 0.1334], ["Mn", "1a", 0.0549, 0.5641, 0.8184], ["Mn", "1a", 0.0715, 0.5659, 0.3171], ["Mn", "1a", 0.072, 0.0505, 0.3125], ["Mn", "1a", 0.2999, 0.3133, 0.0648], ["Mn", "1a", 0.5531, 0.0733, 0.3233], ["Mn", "1a", 0.5635, 0.5531, 0.8022], ["Mn", "1a", 0.5742, 0.058, 0.8138], ["Mn", "1a", 0.784, 0.8205, 0.5634], ["Al", "1a", 0.4989, 0.4976, 0.5034]], "relaxed_in": "r²SCAN", "starting_structure": "a calculated one from the Alexandria database"}, "values": {"log_moment_slope_with_log_volume": 1.03, "hydrostatic_bulk_modulus_GPa": 60.8}, "ground_state": {"method": "r²SCAN", "program": "dft", "energy_above_hull_meV_per_atom": 65, "magnetic_order": "antiferromagnetic"}, "notes_on_the_results": {"notes": ["With 2% less and more volume (steps of 0.02 in ln V), and the shape and atoms relaxed, in the same magnetic order, the pressure changes by +1.24 and −1.19 GPa, which is a bulk modulus of 60.8 GPa. Each 1% of volume changes a by 0.37%, b by 0.30% and c by 0.32%, and the angles too.", "The integral of the spin density's size, which is 2.60 μB per atom, changes by −2.14% when squeezed and by +1.99% when stretched, so d ln m/d ln V is 1.03.", "The remaining notes are on the crystal's structure and ground state.", "The crystal's relaxation began in space group R3m with 12 atoms in the primitive cell, and didn't keep that symmetry."]}, "run_times": {"this_property": ["r²SCAN relaxation in a fixed cell, 11 runs (24 atoms, 240 k-points, spin-polarised): from 8.8 min (4 steps) to 19 min (5 steps) on 16 vCPUs (Intel Xeon), summing to 2.5 h."]}}